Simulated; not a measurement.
{"formula": "CaLa3Rh2", "space_group": "C2/m", "property": "relaxed structure and formation energy", "method": {"name": "r²SCAN", "program": "dft", "known_error": "On alloys and other crystals with few anions or none in our tests, it missed measured formation enthalpies by 0.05 eV per atom and volumes by 1.5% on average. Its competing phases and elements may have used any of our builds. Put on one zero, their energies agreed within 0.13 meV per atom in nine of ten, but about one magnetic run in fifty ended in another state."}, "notes": ["A learned potential took the relaxation's first steps, and DFT finished it. No distortion of lower symmetry was looked for, except any that an order of spins or orbitals brings, so the crystal may be unstable against one.", "The hull is built from a list of measured and predicted phases of these elements, in the same method. Most of those were relaxed by a learned potential and then loosely by DFT, which in a few left the potential's cell as it was.", "In our tests the cohesive energies of 22 transition metals missed by 0.4 eV per atom on average, and a compound carries its elements' errors in proportion.", "The states at the Fermi level are averaged over about 0.1 eV.", "A label such as La1 counts that element's sites, in the structure's order.", "The formation energy is relative to fcc Ca, double hcp La and fcc Rh.", "Our list of phases has no other structure of this formula, so none was compared."], "caution": "Some of these results are doubtful; see the notes after them.", "structure": {"cell": {"a": 17.411, "b": 4.223, "c": 12.571, "beta": 124.14}, "sites": [["Ca", "4i", 0.0621, 0, 0.193], ["La", "4i", 0.1943, 0, 0.5655], ["La", "4i", 0.3174, 0, 0.9508], ["La", "4i", 0.4417, 0, 0.3143], ["Rh", "4i", 0.1277, 0, 0.8686], ["Rh", "4i", 0.3736, 0, 0.6129]], "relaxed_in": "r²SCAN", "before_relaxation": {"source": "a calculated one from the Alexandria database", "space_group": "C2/m", "cell": {"a": 17.375, "b": 4.229, "c": 12.546, "beta": 123.9}, "sites": [["Ca", "4i", 0.0629, 0, 0.1928], ["La", "4i", 0.1924, 0, 0.565], ["La", "4i", 0.3158, 0, 0.9472], ["La", "4i", 0.4409, 0, 0.3143], ["Rh", "4i", 0.1276, 0, 0.8704], ["Rh", "4i", 0.3738, 0, 0.6135]]}}, "values": {"formation_energy_eV_per_atom": -0.547, "energy_above_hull_meV_per_atom": 37, "cohesive_energy_eV_per_atom": 4.67, "band_gap_eV": 0.0, "states_at_fermi_level_per_eV_per_atom": 0.78, "unenhanced_sommerfeld_coefficient_mJ_per_K2_per_mol_of_atoms": 1.83, "density_g_per_cm3": 5.75, "volume_Å3_per_atom": 31.87, "magnetic_order": "ferromagnetic", "kind_of_order_is_decided_in_this_method": false, "net_moment_μB_per_formula_unit": 0.45, "dimensions_of_bonding": 3, "is_polar": false, "nearest_neighbours_Å": {"La–Rh": 2.81, "Ca–Rh": 2.93}, "neighbours": {"Ca": "3 Rh (2 at 2.93 and 1 at 2.94 Å)", "La1": "3 Rh (2 at 2.81 and 1 at 2.83 Å) and 2 La at 3.81 Å", "La2": "3 Rh (2 at 2.84 and 1 at 2.85 Å) and 3 La (1 at 3.80 and 2 at 3.84 Å)", "La3": "3 Rh (1 at 2.81 and 2 at 2.84 Å), 2 La at 3.80 and 3.91 Å and 2 Ca at 3.84 Å", "Rh1": "5 La (4 at 2.84 and 1 at 2.85 Å) and 1 Ca at 2.94 Å", "Rh2": "4 La (3 at 2.81 and 1 at 2.83 Å) and 2 Ca at 2.93 Å"}, "lowest_mixture_of_other_formulas": [{"formula": "La5Rh3", "space_group": "P-1", "share_of_atoms": 0.444, "formation_energy_eV_per_atom": -0.67, "structure_is_from": "Alexandria"}, {"formula": "La4Rh3", "space_group": "I-43d", "share_of_atoms": 0.389, "formation_energy_eV_per_atom": -0.736, "structure_is_from": "the Materials Project"}, {"formula": "Ca", "share_of_atoms": 0.167}], "energy_above_that_mixture_meV_per_atom": 37}, "notes_on_the_results": {"notes": ["The magnetic order is undecided, since the lowest states are too close to rank with confidence. DFT often gives a metal weak moments that the real one lacks, so this one's may not be real."]}, "run_times": {"relaxation_and_ground_state": ["The learned potential PET-MAD, first guess at the structure, which DFT may not use (12 atoms): 13 s on 4 vCPUs (AMD EPYC).", "r²SCAN single point, 2 runs (12 atoms): 21 s (96 k-points, light settings) and 49 s (36 k-points, spin-polarised) on 4 vCPUs (AMD EPYC).", "r²SCAN single point, 11 runs (12 atoms): from 17 s (240 k-points) to 1.7 min (240 k-points, spin-polarised) on 16 vCPUs (AMD EPYC), summing to 8.7 min.", "r²SCAN relaxation, 2 runs (12 atoms, 108 k-points, 5 steps): 21 s and 99 s (spin-polarised) on 16 vCPUs (AMD EPYC).", "r²SCAN single point with band energies (12 atoms, 240 k-points, bands at 168 k-points, spin-polarised): 2.3 min on 16 vCPUs (AMD EPYC).", "Together these used 3.5 vCPU-hours."]}}